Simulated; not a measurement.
{"formula": "ScNbCo2Sb2", "space_group": "Pmn2_1", "property": "Mössbauer parameters", "of": {"nucleus": "121Sb"}, "method": {"name": "r²SCAN", "program": "dft", "known_error": "In our tests its isomer shifts missed 16 measured ones by 0.5 mm/s on average, and its quadrupole couplings missed 83 measured ones of various elements, three of them Sb's, by 10% in the median."}, "notes": ["The parameters are for atoms at rest. Velocities are for the γ ray of 37.13 keV. The coupling is eQVzz, for the ground level's tabulated quadrupole moment Q of −543 mb (Stone, IAEA, INDC(NDS)-0833, 2021). A site's number counts its element's sites in the structure's order.", "The isomer shift is against InSb, from the density at the nucleus by a straight line that is fitted to the measured shifts of 16 sites. In our tests that line put InSb itself at +0.47 mm/s, and not at zero. How well it ranks similar crystals hasn't been tested.", "Spin–orbit coupling is left out, which can move the gradients at and beside Sb. In our tests it moved some heavy elements' by next to nothing, and Bi's in Bi₂Se₃ by over half.", "The remaining notes are on the crystal's structure and ground state.", "r²SCAN puts the magnetic metals Cr, Fe and Co too low in energy beside many of their compounds, so one that has been made can seem unstable, most of all where that element is among its competing phases."], "caution": "The crystal's structure or ground state is in some doubt; see the notes after the results.", "values": {"sites": {"Sb1": {"isomer_shift_mm_per_s": 2.75, "quadrupole_coupling_mm_per_s": -1.28, "Vzz_1e21_V_per_m2": 2.91, "asymmetry": 0.43, "Vzz_axis": "at 84° to its shortest bond (to Co)"}, "Sb2": {"isomer_shift_mm_per_s": 2.92, "quadrupole_coupling_mm_per_s": 1.21, "Vzz_1e21_V_per_m2": -2.77, "asymmetry": 0.16, "Vzz_axis": "at 57° to its shortest bond (to Co)"}}, "mean_isomer_shift_mm_per_s": 2.84}, "structure": {"cell": {"a": 4.23, "b": 8.453, "c": 5.98}, "sites": [["Sc", "2a", 0, 0.1239, 0], ["Nb", "2a", 0, 0.6253, 0.0172], ["Co", "2a", 0, 0.3851, 0.2729], ["Co", "2a", 0, 0.86, 0.2432], ["Sb", "2a", 0, 0.123, 0.4998], ["Sb", "2a", 0, 0.6274, 0.5187]], "relaxed_in": "r²SCAN", "starting_structure": "a calculated one from the Open Quantum Materials Database"}, "ground_state": {"method": "r²SCAN", "program": "dft", "energy_above_hull_meV_per_atom": 10, "magnetic_order": "none"}, "notes_on_the_results": {"notes": ["By Löwdin's projections, Sb1's valence shell holds 1.51 s and 3.82 p electrons, of which the p orbital along the axis of Vzz holds 1.26 electrons, and the two across it 1.28 each on average; Sb2's valence shell holds 1.48 s and 3.73 p electrons, of which the p orbital along the axis of Vzz holds 1.25 electrons, and the two across it 1.24 each on average. These counts move charge from anions to cations, so they compare only between sites with like neighbours, and to about 0.03 electron. In our tests an imbalance of under 0.2 electron followed the gradient poorly. In a few test crystals an s electron was worth about −19 mm/s of shift, and a p electron +1.", "The remaining notes are on the crystal's structure and ground state.", "The crystal lies 10 meV per atom above another structure of this formula, one from our own calculations in space group I-42d.", "Without spin–orbit coupling, a narrow gap in r²SCAN of a compound of Sb, Te, Hg or Tl can be too wide as well as too narrow."]}, "run_times": {"this_property": ["r²SCAN single point with electric field gradients (12 atoms, 200 k-points): 38 s on 4 vCPUs (AMD EPYC).", "r²SCAN single point (12 atoms, 200 k-points): 50 s on 4 vCPUs (AMD EPYC).", "Together these used 5.9 vCPU-minutes."]}}